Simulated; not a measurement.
{"formula": "TiIrAu", "space_group": "Cmcm", "property": "relaxed structure and formation energy", "method": {"name": "r²SCAN", "program": "dft", "known_error": "On alloys and other crystals with few anions or none in our tests, it missed measured formation enthalpies by 0.05 eV per atom and volumes by 1.5% on average. Its competing phases and elements may have used any of our builds. Put on one zero, their energies agreed within 0.13 meV per atom in nine of ten, but about one magnetic run in fifty ended in another state."}, "notes": ["A learned potential took the relaxation's first steps, and DFT finished it. No distortion of lower symmetry was looked for, except any that an order of spins or orbitals brings, so the crystal may be unstable against one.", "The values with spin–orbit coupling rest on a further run, with no atom moved. All the others leave it out.", "The hull is built from a list of measured and predicted phases of these elements, in the same method. Most of those were relaxed by a learned potential and then loosely by DFT, which in a few left the potential's cell as it was.", "In our tests the cohesive energies of 22 transition metals missed by 0.4 eV per atom on average, and a compound carries its elements' errors in proportion.", "The states at the Fermi level are averaged over about 0.1 eV.", "The formation energy is relative to ω-Ti (lower in r²SCAN than its usual form), fcc Ir and fcc Au.", "Our list of phases has no other structure of this formula, so none was compared."], "structure": {"cell": {"a": 2.99, "b": 14.368, "c": 4.412}, "sites": [["Ti", "4c", 0, 0.0907, 0.25], ["Ir", "4c", 0, 0.4395, 0.25], ["Au", "4c", 0, 0.7716, 0.25]], "relaxed_in": "r²SCAN", "before_relaxation": {"source": "a calculated one from the Alexandria database", "space_group": "Cmcm", "cell": {"a": 2.997, "b": 14.539, "c": 4.449}, "sites": [["Ti", "4c", 0, 0.0909, 0.25], ["Ir", "4c", 0, 0.4403, 0.25], ["Au", "4c", 0, 0.773, 0.25]]}}, "values": {"formation_energy_eV_per_atom": -0.595, "energy_above_hull_meV_per_atom": 77, "cohesive_energy_eV_per_atom": 5.67, "band_gap_eV": 0.0, "states_at_fermi_level_per_eV_per_atom": 0.37, "unenhanced_sommerfeld_coefficient_mJ_per_K2_per_mol_of_atoms": 0.88, "density_g_per_cm3": 15.31, "volume_Å3_per_atom": 15.8, "magnetic_order": "none", "formation_energy_with_spin_orbit_eV_per_atom": -0.603, "band_gap_with_spin_orbit_eV": 0.0, "states_at_fermi_level_with_spin_orbit_per_eV_per_atom": 0.4, "dimensions_of_bonding": 3, "is_polar": false, "nearest_neighbours_Å": {"Ti–Ir": 2.64, "Au–Au": 2.74}, "neighbours": {"Ti": "6 Ir (2 at 2.64 and 4 at 2.70 Å), 4 Au (2 at 2.96 and 2 at 3.00 Å) and 4 Ti (2 at 2.99 and 2 at 3.41 Å)", "Ir": "6 Ti (2 at 2.64 and 4 at 2.70 Å), 4 Ir (2 at 2.81 and 2 at 2.99 Å) and 2 Au at 2.84 Å [anticuboctahedron]", "Au": "6 Au (4 at 2.74 and 2 at 2.99 Å), 2 Ir at 2.84 Å and 4 Ti (2 at 2.96 and 2 at 3.00 Å) [anticuboctahedron]"}, "lowest_mixture_of_other_formulas": [{"formula": "Ti3Ir5", "space_group": "Cmmm", "share_of_atoms": 0.533, "formation_energy_eV_per_atom": -0.89, "structure_is_from": "Alexandria"}, {"formula": "TiAu2", "space_group": "Cmcm", "share_of_atoms": 0.3, "formation_energy_eV_per_atom": -0.489, "structure_is_from": "our own calculations"}, {"formula": "TiAu4", "space_group": "I4/m", "share_of_atoms": 0.167, "formation_energy_eV_per_atom": -0.305, "structure_is_from": "the Materials Project"}], "energy_above_that_mixture_meV_per_atom": 77}, "notes_on_the_results": {"notes": ["No lower state came from starting with parallel spins."]}, "run_times": {"relaxation_and_ground_state": ["The learned potential PET-MAD, first guess at the structure, which DFT may not use (6 atoms): 12 s on 4 vCPUs (Intel Xeon).", "r²SCAN single point, 5 runs (6 atoms): from 11 s (360 k-points, light settings) to 35 s (360 k-points, spin-polarised, light settings) on 4 vCPUs (Intel Xeon), summing to 1.8 min.", "r²SCAN relaxation (6 atoms, 450 k-points, 7 steps): 28 s on 4 vCPUs (Intel Xeon).", "r²SCAN relaxation (6 atoms, 960 k-points, 5 steps): 12 s on 16 vCPUs (Intel Xeon).", "r²SCAN single point with band energies (6 atoms, 450 k-points, bands at 412 k-points): 4 s on 16 vCPUs (AMD EPYC).", "r²SCAN single point with density of states (6 atoms, 200 k-points, 1,600-point k-mesh for the density of states): 44 s on 4 vCPUs (Intel Xeon).", "r²SCAN+SOC single point with density of states (6 atoms, 200 k-points, 1,600-point k-mesh for the density of states): 19 s on 16 vCPUs (Intel Xeon).", "Together these used 22 vCPU-minutes."]}}